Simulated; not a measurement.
{"material": "amorphous Ti₇₁Al₂₉ oxide", "nominal_atomic_percent": {"Al": 10.16, "O": 64.97, "Ti": 24.87}, "how_its_cells_were_made": "The learned potential PET-MAD-S 1.6 cooled 6 melts of about 99 atoms (starting temperature 3100 to 3400 K) at 68 to 75 K/ps, with its pressure corrected to DFT's, to 45% of their starting temperature, and then to 300 K in a few ps. VASP, in r²SCAN+rVV10 without spin, then relaxed each glass's atoms and volume at 0 K. Springs kept the hot anions from pairing. So fast a quench leaves more disorder than a real glass has, and the composition may really crystallise or unmix.", "cell": "Number 6 of 6. One cell's values scatter about the glass's.", "atoms_in_the_cell": {"Al": 10, "O": 63, "Ti": 24}, "structure": {"method": "A learned potential's quench, last relaxed in r²SCAN+rVV10 by our DFT code.", "cubic_cell_side_angstrom": 10.124, "positions_angstrom": {"Al": [[5.35, 8.19, 9.35], [4.23, 8.73, 6.09], [6.79, 6.3, 4.08], [8.36, 8.88, 0.44], [9.58, 7.96, 3.3], [7.64, 0.29, 8.4], [3.72, 8.63, 2.99], [2.36, 7.32, 8.31], [3.84, 5.14, 9.06], [1.26, 4.78, 7.81]], "O": [[5.29, 7.46, 3.44], [9.27, 9.8, 9.24], [3.14, 1.99, 3.51], [1.37, 1.4, 5.15], [4.36, 9.72, 9.97], [7.28, 4.06, 7.0], [0.21, 8.94, 6.92], [0.56, 4.18, 6.27], [9.88, 4.24, 8.77], [1.61, 8.64, 9.48], [8.31, 5.13, 4.62], [6.44, 5.33, 2.5], [9.94, 8.6, 1.61], [0.55, 9.2, 4.09], [3.69, 4.82, 3.45], [7.96, 2.09, 1.09], [3.78, 0.71, 6.41], [0.26, 1.53, 7.55], [5.75, 2.23, 5.09], [7.83, 7.64, 3.3], [2.42, 3.92, 8.95], [7.7, 0.23, 4.1], [4.3, 4.79, 0.74], [9.71, 7.29, 5.21], [9.12, 4.51, 1.08], [2.84, 5.65, 7.38], [5.7, 7.51, 0.88], [0.07, 1.36, 2.69], [8.42, 7.14, 0.16], [3.11, 7.26, 2.01], [3.15, 1.69, 1.1], [4.61, 6.89, 6.08], [5.84, 5.0, 5.1], [8.42, 2.14, 5.63], [7.66, 2.98, 3.3], [2.46, 0.98, 8.72], [8.46, 6.46, 7.71], [0.9, 6.3, 0.59], [7.1, 7.18, 5.73], [7.06, 3.97, 9.89], [7.84, 9.63, 6.82], [4.97, 9.86, 2.48], [8.05, 2.01, 8.63], [0.44, 4.01, 3.62], [5.39, 2.68, 1.93], [3.71, 6.93, 9.37], [0.36, 1.94, 0.06], [6.15, 1.23, 7.48], [5.66, 9.46, 5.08], [3.08, 8.86, 4.63], [2.3, 9.55, 2.2], [3.43, 3.64, 5.92], [0.77, 6.48, 8.22], [6.89, 9.3, 9.51], [1.92, 6.37, 5.12], [1.92, 3.78, 1.41], [7.62, 9.82, 1.82], [5.12, 4.46, 8.04], [0.29, 6.4, 3.07], [2.59, 8.43, 6.96], [6.1, 6.82, 8.45], [5.05, 1.98, 9.45], [4.92, 9.03, 7.73]], "Ti": [[0.73, 10.01, 8.32], [8.39, 1.35, 2.69], [8.59, 7.84, 6.61], [6.88, 3.73, 1.68], [2.05, 2.38, 9.9], [6.33, 3.1, 8.42], [4.81, 6.33, 1.76], [0.54, 4.92, 1.93], [4.35, 0.6, 8.22], [7.18, 3.66, 5.14], [6.77, 0.64, 5.69], [1.54, 8.07, 1.09], [1.53, 0.65, 3.43], [3.84, 2.1, 5.22], [3.59, 3.55, 2.24], [0.08, 2.33, 6.01], [6.4, 5.9, 7.06], [0.08, 5.33, 4.73], [4.77, 0.95, 0.98], [9.0, 2.98, 9.82], [6.56, 9.05, 3.21], [1.41, 8.19, 5.49], [3.58, 5.5, 5.54], [9.47, 6.05, 9.45]]}}, "density": {"method": "The volume that VASP's r²SCAN+rVV10 gave after the learned potential's quench.", "known_error": "It was 4% from the measured density (root mean square) in 45 oxide glasses and dense films.", "g_per_cm3": 3.88}, "thermal_conductivity": {"method": "Calculated by the harmonic theory of Allen and Feldman, in r²SCAN+rVV10 without spin, by our plane-wave PAW DFT code. That relaxed the cell's atoms again at its volume, to 0.003 eV/Å, and found its force constants by perturbation theory, at 500 eV and Γ. They were interpolated to 4×4×4 wavevectors, with the long-ranged forces of the Born charges. A mode's diffusivity sums its couplings to the others by the heat flux, and we gave that sum's delta function a Gaussian's standard deviation of 1.4 meV, which is four spacings of the lower half of the modes. The modes have Bose–Einstein statistics, and the structure is frozen at every temperature. Anharmonicity, the long free paths of sound waves, any electrons' heat and a film's interfaces are left out.", "known_error": "It usually reads low, and it failed its check on films. For about 55 bulk oxide glasses at room temperature, it gave a median 0.8 of the measured value, and 0.65 to 1.1 for eight in ten. About a quarter of those were measured as diffusivities, which we multiplied by our own heat capacities. For 19 oxide and nitride films the median was 0.8 too, but that range was 0.5 to 1.6, and it predicted the changes between one laboratory's films no better than assuming none. In–Zn and In–Ga–Zn oxides read 0.45 to 0.75, and no oxide of Hf or Zr could be checked. Other temperatures are nearly unchecked, and the cold values can be much lower still, as Si₃N₄'s was at 100 K.", "at_300_k_w_per_m_k": 1.33, "along_x_y_and_z_at_300_k_w_per_m_k": [1.3, 1.3, 1.39], "by_temperature_w_per_m_k": {"100 K": 0.546, "150 K": 0.839, "200 K": 1.06, "250 K": 1.21, "300 K": 1.33, "400 K": 1.47, "500 K": 1.55, "600 K": 1.6}}, "dielectric_response": {"method": "Perturbation theory in r²SCAN+rVV10 by our DFT code, on a shifted 2×2×2 mesh, with the ions' part from the harmonic modes at Γ. One soft mode can dominate that part in a cell.", "known_error": "These weren't themselves checked against measurements. In 356 oxide cells both constants were a median 2% above those of a method in VASP, whose static constant erred by about 25% against measured oxides. That one was 1.6 to 1.8 times too high for five of nine films with much La or Zr, and only 0.4 to 0.6 of the four highest measured constants, those of Nb₂O₅, SrTa₂O₆, LaLuO₃ and a bismuth borate.", "electronic_dielectric_constant": 4.93, "static_dielectric_constant": 23.7, "mean_born_charges_e": {"Al": 3.32, "O": -2.42, "Ti": 4.97}}, "run_times": ["r²SCAN+rVV10 relaxation, perturbation theory with a field and Allen–Feldman sums in our DFT code (97 atoms): 408 s on 16 vCPUs (AMD EPYC)."]}